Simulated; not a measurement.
{"formula": "MnTa2Se2S4", "space_group": "Cc", "property": "orbital make-up of the electronic states", "method": {"name": "r²SCAN+rVV10, with Löwdin's projections of the states", "program": "our DFT code", "known_error": "In our tests on 61 crystals, our DFT code and VASP agreed within 0.05 eV on a centre and 1 point on a share nine times in ten, but another choice of orbitals often changes a share by 10 to 60% of itself, and typically moves a centre by 0.1 eV, or by 0.3 for an early metal's d and 0.7 for a metal's p."}, "notes": ["Our DFT code projects the states on free atoms' orbitals, made orthogonal by Löwdin's method, and our own script averages over energy, so counts and shares are approximate.", "A shell's centre is the mean energy of the middle 80% of its filled states, over all its element's atoms, and its marks are the means around their 10% and 90% points. Its count includes its share of the bonds, so a formally empty shell has one too.", "Energies are from the Fermi level, and states are counted down to −12 eV, or −17 for Ta 5d, Se 4p and S 3p. A shell may have gaps between its marks, so its centre is a mean and needn't be a level. Weight in a distant band can pull a mark far out, and the centre too.", "Densities of states are of both spins, and are converged to about 5%, except beside narrow peaks and in dips. Those at the Fermi level are averaged over about 0.1 eV, so beside a steep edge they take in its tail.", "The rest of the states lies in shells that aren't named, such as most elements' outer s, or in no orbital, as between the atoms. Most metals' empty p shells aren't projected on, so their neighbours' counts and shares take in part of that weight.", "These states are calculated without spin–orbit coupling, which would split Se 4p and Ta 5d.", "The remaining notes are on the crystal's structure and ground state.", "Without a U, r²SCAN+rVV10 can turn an insulating sulfide or selenide with moments into a metal, as r²SCAN did GaV₄S₈ in our tests, though most such metals had no gap in HSE06 either.", "r²SCAN+rVV10 can give a metal moments that are too large, or that the real one lacks, and can choose the wrong order."], "structure": {"cell": {"a": 37.004, "b": 3.34, "c": 5.805, "beta": 93}, "sites": [["Mn", "4a", 0, 0.2386, 0], ["Ta", "4a", 0.1655, 0.25, 0.389], ["Ta", "4a", 0.3324, 0.2499, 0.1116], ["Se", "4a", 0.041, 0.2576, 0.6796], ["Se", "4a", 0.459, 0.2425, 0.1522], ["S", "4a", 0.1236, 0.2497, 0.0419], ["S", "4a", 0.2074, 0.2499, 0.07], ["S", "4a", 0.2905, 0.2501, 0.4307], ["S", "4a", 0.3744, 0.2501, 0.4587]], "relaxed_in": "r²SCAN+rVV10", "starting_structure": "a calculated one from the Alexandria database"}, "values": {"filled_shells": {"Mn 3d": {"electrons_per_atom": 5.5, "centre_eV": -2.97, "lower_mark_eV": -4.8, "upper_mark_eV": -1.2}, "Ta 5d": {"electrons_per_atom": 3.8, "centre_eV": null, "lower_mark_eV": null, "upper_mark_eV": -0.5}, "Se 4p": {"electrons_per_atom": 4.4, "centre_eV": -3.31, "lower_mark_eV": -5.6, "upper_mark_eV": -1.0}, "S 3p": {"electrons_per_atom": 4.4, "centre_eV": -3.39, "lower_mark_eV": -5.6, "upper_mark_eV": -1.5}}, "states_at_the_fermi_level_per_eV_per_atom": 0.52, "mean_states_per_eV_per_atom_in_ranges_from_the_fermi_level": {"−1.5 to 0 eV": 0.4, "−0.3 to 0 eV": 0.36, "0 to 0.3 eV": 0.39, "0 to 1.5 eV": 0.31}, "shares_at_the_fermi_level_percent": {"Ta 5d": 59, "S 3p": 15, "Se 4p": 11, "Mn 3d": 9, "the rest": 6}, "states_at_the_fermi_level_per_eV_per_atom_of_its_element": {"Mn 3d": 0.42, "Ta 5d": 1.39, "Se 4p": 0.27, "S 3p": 0.17}}, "ground_state": {"method": "r²SCAN+rVV10", "program": "our DFT code", "energy_above_hull_meV_per_atom": 55, "magnetic_order": "ferrimagnetic", "kind_of_order_is_decided_in_this_method": false}, "notes_on_the_results": {"notes": ["Part of Ta 5d lies far down, among the s bands, which pull its lower mark down to −9.9 eV, and can pull its centre too, which comes out at −3.54 eV, so neither is given as a value.", "Within 1.5 eV of the Fermi level the density of states, per eV and atom and averaged over about 0.1 eV, is highest (0.78) at the lower end of that range. Within 1.5 eV of the Fermi level it is lowest (0.18) at +0.50 eV.", "The remaining notes are on the crystal's structure and ground state.", "The crystal's relaxation began in space group P3m1 with 9 atoms in the primitive cell, and didn't keep that symmetry.", "The magnetic order is undecided, since the states that were compared may fill their orbitals differently. Its opposed Mn and Ta moments are equal, as in an antiferromagnet, and it counts as ferrimagnetic only because no symmetry relates their sites."]}, "run_times": {"this_property": ["Our DFT code, r²SCAN+rVV10 single point with density of states, with its SCF unconverged (36 atoms, 108 k-points, 480-point k-mesh for the density of states, spin-polarised): 38 min on 16 vCPUs (AMD EPYC).", "Our DFT code, r²SCAN+rVV10 single point with density of states (36 atoms, 108 k-points, 480-point k-mesh for the density of states, spin-polarised): 35 min on 32 vCPUs (AMD EPYC).", "Together these used 29 vCPU-hours."]}}